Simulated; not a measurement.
{"formula": "Zn2GaO2N", "space_group": "Cmc2_1", "property": "point defect", "of": {"defect": "Tm on Zn's site"}, "method": {"name": "HSE06 supercell at one k-point, with the atoms held where r²SCAN left them after a search in PBEsol, and corrected for its size, with the 4f electrons of Tm held in the core, as many as Tm³⁺ has", "program": "VASP 6.6.1, with our DFT code for the band gap and the permittivities, and pydefect 0.10.1 for the correction", "known_error": "This sort of defect wasn't checked systematically, but donors' levels deeper than 0.1 eV were 0.3 eV from measured ones on average, and anion vacancies' 0.5 eV; any level at which the 4f shell of Tm gains or loses an electron is missing, and so is any charge that needs one."}, "notes": ["Charges from +1 to −1 were calculated, in a supercell of 72 atoms whose images lie 9.6 Å apart. There, at one mean-value k-point, away from Γ, VASP relaxed ten defect structures with PBEsol, and then, with r²SCAN, the best at each charge that the defect held. A relaxation stops, often at its first step in the second functional, once it is predicted to gain under 4 meV more in the first or 8 meV in the second, and that gain is counted. One that runs out of steps may have up to 50 meV left. The size correction (after Kumagai and Oba) uses a static permittivity of 9.2 to 10.6 by axis.", "Only the nearest neighbours are listed, so longer bonds may be left out.", "The remaining notes are on the crystal's structure and ground state.", "The gap of an oxide of Zn, Cd, In or tetravalent Sn in r²SCAN is often half the real one."], "caution": "Some of these results are doubtful; see the notes after them.", "structure": {"cell": {"a": 9.607, "b": 5.59, "c": 5.229}, "sites": [["Zn", "8b", 0.1613, 0.1707, 0], ["Ga", "4a", 0, 0.3443, 0.4941], ["O", "8b", 0.1602, 0.1729, 0.6118], ["N", "4a", 0, 0.3433, 0.1331]], "relaxed_in": "r²SCAN", "starting_structure": "a calculated one from the Alexandria database"}, "values": {"host_band_gap_eV": 2.64, "stable_charges": [1, 0], "transition_levels": [{"charges": "+1/0", "above_valence_band_eV": 2.61, "below_conduction_band_eV": 0.03, "kind": "shallow donor"}]}, "ground_state": {"method": "r²SCAN", "program": "our DFT code", "energy_above_hull_meV_per_atom": 18, "magnetic_order": "none"}, "notes_on_the_results": {"notes": ["VASP then ran HSE06 on two of the defect's structures and on the perfect cell, with the atoms held. Those are the states that were stable in r²SCAN or might become so, and the hybrid hasn't tested any other charge. The valence-band top is the perfect cell's highest level, moved by r²SCAN's step from its k-point to the true top, and the gap of 2.6 eV is HSE06's by our DFT code.", "As the Fermi level rises through the gap, the defect's charge goes from +1 to 0. (+1/0) is shallow: no deeper state of its electron was found, and a hydrogen-like model with a calculated band mass of 0.2 free-electron masses binds it by roughly 0.028 eV. No negative state was found to be stable in the gap.", "Counting from the valence-band top, the study from r²SCAN's energies, in the same gap, has (+1/0) shallow, about 0.028 eV from the conduction-band bottom by a hydrogen-like model.", "At a charge of +1, it has 3 O at 2.10 to 2.13 Å and 1 N at 2.14 Å, where Zn had 1 N at 1.95 Å and 3 O at 2.02 Å.", "In HSE06 some of the charge is in a band at a charge of 0, so that state is left out.", "The 4f electrons of Tm are held in the core, so any band edge, level or trapping that they would bring is left out. At a charge of −1 the extra electrons spread widely from each of the search's usual starting structures that settled in PBEsol, whose conduction band lies too low. So four distorted starting structures were relaxed again at a k-point where that band lies 1.26 eV higher. None gave a settled structure with those electrons localised in the gap. A DX centre isn't ruled out.", "These further numbers aren't settled. A state at a charge of 0 isn't counted, since some of the charge is in a band. If it is counted, then by HSE06's own states, at +1 and 0, (+1/0) lies 0.60 eV inside the conduction band. The energy of so spread an electron depends on the cell. At its one k-point, the perfect crystal's lowest empty level lies 0.96 eV above the conduction-band bottom, and the electron gains up to 0.16 eV by exchange with itself.", "A shallow level's depth isn't the hybrid's own, since the model takes its mass and permittivity from the study in r²SCAN. HSE06 often makes so wide a gap too narrow, by a few tenths of an eV or, in the widest, by over 2 eV, so levels may lie further from one edge or both than is given, and one just inside the true gap may be missed."]}, "run_times": {"this_property": ["Our DFT code, r²SCAN single point (12 atoms, 72 k-points): 18 s on 4 vCPUs (AMD EPYC 7R43).", "Our DFT code, HSE06 single point (12 atoms, 64 k-points): 21 s on 16 vCPUs (AMD EPYC).", "Our DFT code, r²SCAN single point with band energies (12 atoms, 126 k-points, bands at 4 k-points): 10 s on 4 vCPUs (Intel Xeon Platinum 8375C).", "Our DFT code, r²SCAN DFPT Γ-point phonons, permittivity and Born charges with their ground state (12 atoms, 5×5×5 k-mesh, further k-points of its own for the field's response): 4.1 min on 4 vCPUs (Intel Xeon Platinum 8488C).", "pydefect, finite-size charge corrections, 10 runs: 2 to 3 s each on 4 vCPUs (AMD EPYC), summing to 26 s.", "Its runs, timed or not, include those on the perfect crystal, and the semilocal search for the defect's structures."]}}